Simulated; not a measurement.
{"film": "amorphous In–Zn oxide (In:Zn = 1:5)", "defect": "one added H", "method": "Plane-wave PAW DFT in VASP 6.6.1, with the potentials In_d, Ga_d_GW, Zn, O and H, at 450 eV, in a periodic amorphous cell of about 72 metal atoms, made self-consistent at the one k-point (¼, ¼, ¼). Each run begins with a rough one in PBEsol, which in a charged cell gives a BRMIX warning, as it starts from neutral atoms. Every run is a single point at a structure that r²SCAN relaxed in our DFT code, in a cell that a learned potential had quenched. A defect's structure is a minimum from a search about one site. It needn't be the lowest there, nor its charge the stable one. The cell has one defect for about 100 O, and a uniform background cancels any charge. Its O are matched to the perfect film's by the least movement, which also names any vacant site, and a distance from the defect is from the nearest of that site and its H. r²SCAN and LAK are meta-GGAs, and HSE06 is a screened hybrid. A quadrupole coupling, as NMR sees it, is C_Q = eQV_zz/h, where V_zz is the largest principal value in size of the electric field gradient at the nucleus, with the atoms at rest and no spin. η is that tensor's asymmetry, from 0 to 1, and near 1 the sign of C_Q means little. Q is 2.85783 for ²H, −25.58 for ¹⁷O, 772 for ¹¹⁵In, 107 for ⁷¹Ga and 122 for ⁶⁷Zn, in mb (Pyykkö, Mol. Phys. 116, 1328, 2018), the last good to 8%. The cores are frozen, so their polarisation is left out. The atoms described are any H, any hydroxyl's O, the nearest metal to any H on metal and, where electrons are trapped, the nearby metal or pair of metals whose spheres gain most s electrons in r²SCAN. Beside an H, those must also match the metals that hold the electrons in our DFT code. If that leaves no O or no metal, the most changed one is added, which is that within 4 Å whose 1s level the defect moves most, up or down. In, Ga and Zn count as bonded to O within 2.65, 2.35 and 2.5 Å, and to H within 2.45, 2.2 and 2.25, and H to O within 1.3.", "film's_making": "The film is modelled by 6 cubic, periodic and stoichiometric cells of 150 atoms, with no surface and no hydrogen of their own. A learned potential cooled each from a melt, at 30 K/ps from 1,900 to 700 K, at no pressure. Most compositions were cooled more slowly, but those like this one then tend to crystallise. 2 more of this film's cells were dropped for beginning to crystallise. r²SCAN relaxed the cells to zero pressure, though a cube keeps a shear stress of about 1 GPa, and aged them: it put a vacancy (neutral, and +2) or a proton at each O, or a hydride beside each metal atom, relaxed, undid that and relaxed again, and kept any form that was over 0.04 eV lower with no O–O or metal–metal bond. A wider search can still find lower ones. A sputtered or ALD film isn't made so, and its structure may differ.", "known_errors": "Against PySCF's r²SCAN with all electrons in 11 small molecules, the gradients at In, Ga and Zn were on average 10 to 12% too small with the usual potentials, and 2 to 4% with semicore ones, which free the next s and p shells. With either they were about 4% too small at O, and 3% too large at H. In four cells of amorphous InGaZnO₄, semicore potentials raised In's by 10%, Ga's by 9% and Zn's by 4%. No value here is corrected for that. In five defects' cells with the usual potentials, a cutoff of 600 eV or four k-points moved an element's in r²SCAN by under 1% on average. No larger cell was tried, and no second code has repeated a film.", "lab_check": "Against seven measured couplings of Zn, Ga and O in crystalline oxides and hydroxides, r²SCAN's median miss was 20%, which misses our bar of 15%, LAK's 20% and HSE06's 18%. r²SCAN's were 20 to 26% too small at three Ga, 43% at the one Zn, and up to 17% too large at three O. With semicore potentials, which we tried afterwards, its median miss was 18%. We found none at In or H, or in a film.", "series": "Quadrupole couplings: added H atoms in amorphous In–Zn oxide (In:Zn = 1:5)", "cell": {"name": "cell 4, site 115", "atoms_with_no_defect": "In12 Zn60 O78", "side_Å": 12.29, "film's_density_g/cm³": 5.92}, "charge": "−1", "hydrogen_is": "a hydroxyl", "atoms_within_4_Å_of_the_defect_or_described_below,_by_their_numbers_in_this_cell,_xyz_in_Å": "H 150: 0.00 0.00 0.00; O 135: 0.28 0.36 0.91; O 128: -0.38 -0.31 -1.47; Zn 55: 2.16 -0.04 1.06; Zn 57: -1.39 1.35 -1.68; Zn 53: -0.43 -0.10 2.65; Zn 65: 1.37 2.53 -0.58; Zn 44: 0.71 -2.68 1.18; O 83: 2.76 1.22 -0.34; Zn 51: 0.91 -0.53 -2.89; O 82: -0.51 2.91 -0.90; O 132: 2.44 -1.96 0.61; O 72: -0.70 -3.18 -0.13; Zn 54: -2.95 1.11 1.35; O 115: 0.16 -1.94 2.90; In 4: -0.86 -2.56 -2.22; O 78: 1.25 -2.49 -2.31; O 84: -3.17 1.70 -0.75; Zn 67: -3.54 -0.20 -1.21; In 5: -2.72 -2.61 0.35; O 80: -3.66 -0.73 0.72; Zn 66: 2.88 -2.24 -1.20; O 104: -2.19 0.46 3.17; O 105: -2.86 -1.99 -1.74; O 137: 0.46 1.46 3.62; O 142: -2.05 2.91 1.82; In 7: -1.93 0.24 -4.12", "about_this_form": ["In r²SCAN this form's highest filled level lies over the conduction edge or within 0.3 eV of it, so in a larger cell the band may take its electrons.", "Its H is bonded as at charge +1, and metals nearby trap the two further electrons. Except in Ga-rich films with no In, such forms nearly always lie over their site's form at +1 in HSE06, even with the Fermi level at the conduction edge."], "nuclei": [{"nucleus": "²H of atom 150", "is": "a hydroxyl's H", "neighbours_(and_how_many_O_each_metal_has)": "nearest O at 1.022 and 1.55 Å; its O has Zn at 1.93 Å (4 O), Zn at 1.93 Å (4 O)", "C_Q_MHz": {"r²SCAN": 0.148, "LAK": 0.143, "HSE06": 0.146}, "η": {"r²SCAN": 0.05, "LAK": 0.06, "HSE06": 0.05}}, {"nucleus": "¹⁷O of atom 135", "is": "a hydroxyl's O", "neighbours_(and_how_many_O_each_metal_has)": "Zn at 1.93 Å (4 O), Zn at 1.93 Å (4 O); H at 1.022 Å", "from_the_defect_Å": 1.02, "in_the_perfect_film": "Zn at 1.93 Å (4 O), Zn at 1.93 Å (4 O), Zn at 1.96 Å (4 O)", "moved_from_there_Å": 0.43, "in_the_perfect_film_in_r²SCAN": {"C_Q_MHz": 4.28, "η": 0.92}, "C_Q_MHz": {"r²SCAN": -4.3, "LAK": -4.44, "HSE06": -4.36}, "η": {"r²SCAN": 0.88, "LAK": 0.8, "HSE06": 0.89}}, {"nucleus": "¹¹⁵In of atom 7", "is": "a metal with a share of the trapped electrons", "neighbours": "O at 2.12, 2.15 and 2.20 Å; nearest metal Zn at 2.73 Å", "from_the_defect_Å": 4.56, "in_the_perfect_film": "O at 2.06, 2.06, 2.11, 2.22 and 2.43 Å; nearest metal Zn at 2.93 Å", "moved_from_there_Å": 0.09, "s_electrons_gained_in_r²SCAN": 0.17, "in_the_perfect_film_in_r²SCAN": {"C_Q_MHz": 243, "η": 0.91}, "C_Q_MHz": {"r²SCAN": -225, "LAK": -247, "HSE06": -258}, "η": {"r²SCAN": 0.65, "LAK": 0.58, "HSE06": 0.57}}, {"nucleus": "⁶⁷Zn of atom 57", "is": "a metal with a share of the trapped electrons", "neighbours": "O at 1.95, 1.95 and 2.03 Å; nearest metal Zn at 2.69 Å", "from_the_defect_Å": 2.57, "in_the_perfect_film": "O at 1.92, 1.96, 1.96 and 2.03 Å; nearest metal Zn at 2.90 Å", "moved_from_there_Å": 1.03, "s_electrons_gained_in_r²SCAN": 0.06, "in_the_perfect_film_in_r²SCAN": {"C_Q_MHz": 13.4, "η": 0.26}, "C_Q_MHz": {"r²SCAN": 23.1, "LAK": 22.9, "HSE06": 22.9}, "η": {"r²SCAN": 0.78, "LAK": 0.79, "HSE06": 0.83}}], "other_atoms_within_4_Å": {"columns": "the atom (and its neighbours), its distance from the defect in Å, C_Q in MHz in the perfect film in r²SCAN, the same here in r²SCAN, LAK and HSE06, and η here in r²SCAN", "rows": ["O 128 (InZn2) 1.55 4.99 2.95 2.80 3.13 0.66", "Zn 55 (4 O) 2.41 25.0 16.5 16.8 17.0 0.80", "Zn 53 (4 O) 2.68 16.8 20.0 20.2 20.3 0.67", "Zn 65 (4 O) 2.93 21.9 -26.2 -26.6 -27.4 0.47", "Zn 44 (4 O) 3.02 14.1 13.8 14.2 14.2 0.20", "O 83 (Zn4) 3.03 1.36 -2.18 -2.13 -2.22 0.83", "Zn 51 (4 O) 3.08 31.4 -26.5 -26.9 -28.0 0.67", "O 82 (Zn4) 3.09 -2.21 -2.17 -2.10 -2.21 0.67", "O 132 (Zn4) 3.19 -1.51 1.78 1.70 1.84 0.69", "O 72 (In2Zn2) 3.26 2.73 2.50 2.43 2.57 0.61", "Zn 54 (5 O) 3.43 -8.9 10.8 11.3 10.8 0.85", "O 115 (Zn4) 3.49 -1.23 -1.23 -1.17 -1.24 0.57", "In 4 (6 O, was 5 O) 3.50 158 200 198 206 0.91", "O 78 (InZn3) 3.62 3.87 3.28 3.08 3.41 0.51", "O 84 (Zn4) 3.67 -3.48 -3.30 -3.20 -3.46 0.43", "Zn 67 (4 O) 3.75 21.6 22.8 23.3 23.0 0.14", "In 5 (5 O) 3.79 263 254 251 270 0.52", "O 80 (InZn3) 3.80 -4.07 -3.75 -3.51 -4.03 0.38", "Zn 66 (4 O) 3.84 -22.8 -21.1 -21.4 -22.0 0.87", "O 104 (Zn4) 3.88 -2.07 -1.93 -1.85 -2.00 0.51", "O 105 (In2Zn2) 3.89 2.48 2.66 2.50 2.81 0.30", "O 137 (Zn4) 3.93 -1.64 -1.88 -1.79 -1.90 0.41", "O 142 (Zn4) 3.99 -2.18 -1.86 -1.76 -1.92 0.76"]}, "run_times": ["r²SCAN ground state, with core levels and field gradients, in VASP, 2 runs (150 to 151 atoms): 381 to 481 s each on 16 vCPUs (AMD EPYC).", "LAK ground state, with core levels and field gradients, in VASP (151 atoms): 456 s on 16 vCPUs (AMD EPYC).", "HSE06 ground state, with core levels and field gradients, in VASP (151 atoms): 2,130 s on 16 vCPUs (AMD EPYC)."]}